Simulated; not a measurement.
{"formula": "BaInGaF6", "space_group": "P3m1", "property": "orbital make-up of the electronic states", "method": {"name": "r²SCAN, with Löwdin's projections of the states", "program": "our DFT code", "known_error": "In our tests on 61 crystals, our DFT code and VASP agreed within 0.05 eV on a centre and 1 point on a share nine times in ten, but another choice of orbitals often changes a share by 10 to 60% of itself, and typically moves a centre by 0.1 eV, or by 0.3 for an early metal's d and 0.7 for a metal's p."}, "notes": ["Our DFT code projects the states on free atoms' orbitals, made orthogonal by Löwdin's method, and our own script averages over energy, so counts and shares are approximate.", "A shell's centre is the mean energy of the middle 80% of its filled states, over all its element's atoms, and its marks are the means around their 10% and 90% points. Its count includes its share of the bonds, so a formally empty shell has one too.", "What a shell has below the lowest energy that is counted, as in the 2s bands of N, O and F, is left out, so its count can be short.", "Energies are from the valence-band top, and states are counted down to −12 eV, or −17 for Ba 5p, In 5s and Ga 4s. A shell may have gaps between its marks, so its centre is a mean and needn't be a level. Weight in a distant band can pull a mark far out, and the centre too.", "The shares of the highest filled and the lowest empty state are means over any states that are degenerate with them. Those within 0.3 eV can differ, since a flatter band nearby can outweigh that state.", "The rest of the states lies in shells that aren't named, such as most elements' outer s, or in no orbital, as between the atoms. Most metals' empty p shells aren't projected on, so their neighbours' counts and shares take in part of that weight.", "The empty d shell of Ba is projected on for the shares, and not for the counts.", "The d shell of Ba is wide enough to take in part of the neighbours' states, so its weight in the filled states can be too high.", "These states are calculated without spin–orbit coupling, which would split Ba 5p and In 5p.", "The remaining notes are on the crystal's structure and ground state.", "The gap of a halide in r²SCAN is typically 25 to 35% too narrow, by our tests."], "structure": {"cell": {"a": 5.736, "c": 4.709}, "sites": [["Ba", "1a", 0, 0, 0], ["In", "1b", "1/3", "2/3", 0.4682], ["Ga", "1c", "2/3", "1/3", 0.6732], ["F", "3d", 0.5093, 0.4907, 0.9032], ["F", "3d", 0.8302, 0.1698, 0.4653]], "relaxed_in": "r²SCAN", "starting_structure": "a calculated one from the Alexandria database"}, "values": {"filled_shells": {"Ba 5p": {"electrons_per_atom": 5.9, "centre_eV": -11.79, "lower_mark_eV": -11.9, "upper_mark_eV": -11.1}, "In 5s": {"electrons_per_atom": 1.8, "centre_eV": -1.26, "lower_mark_eV": -5.7, "upper_mark_eV": -0.1}, "In 5p": {"electrons_per_atom": 0.5, "centre_eV": -4.68, "lower_mark_eV": -7.3, "upper_mark_eV": -1.9}, "Ga 4s": {"electrons_per_atom": 0.4, "centre_eV": -7.63, "lower_mark_eV": -7.8, "upper_mark_eV": -7.5}, "Ga 4p": {"electrons_per_atom": 0.6, "centre_eV": -5.83, "lower_mark_eV": -6.6, "upper_mark_eV": -4.4}, "F 2p": {"electrons_per_atom": 5.6, "centre_eV": -4.39, "lower_mark_eV": -6.2, "upper_mark_eV": -3.5}}, "shares_within_0.3_eV_of_the_valence_band_top_percent": {"In 5s": 66, "F 2p": 26, "Ba 5d": 3, "In 5p": 2, "Ga 4p": 1, "the rest": 2}, "shares_within_0.3_eV_of_the_conduction_band_bottom_percent": {"In 5p": 55, "Ba 5d": 9, "F 2p": 8, "Ga 4s": 8, "Ga 4p": 1, "the rest": 18}, "shares_of_the_highest_filled_state_percent": {"In 5s": 68, "F 2p": 25, "Ba 5d": 4, "In 5p": 2, "the rest": 1}, "shares_of_the_lowest_empty_state_percent": {"In 5p": 48, "Ba 5d": 15, "Ga 4s": 11, "F 2p": 7, "Ga 4p": 1, "the rest": 18}}, "ground_state": {"method": "r²SCAN", "program": "our DFT code", "energy_above_hull_meV_per_atom": 43, "magnetic_order": "none"}, "notes_on_the_results": {"notes": ["The highest energy at which Ba 5p holds most of the states is −11.65 eV, and the next band begins 3.80 eV above that."]}, "run_times": {"this_property": ["Our DFT code, r²SCAN single point with density of states, 2 runs (9 atoms, 150 k-points, 1,452-point k-mesh for the density of states): 13 to 15 s each on 16 vCPUs (AMD EPYC).", "Of these, the runs added for the analysis of the shells (methods run: r²SCAN) used 4.0 vCPU-minutes.", "Of these, the runs added for the analysis of the band edges (methods run: r²SCAN) used 3.5 vCPU-minutes.", "A calculation may also rest on runs that weren't added for it."]}}